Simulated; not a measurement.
{"what": "the O 1s and Al 2p XPS lines at a defect", "defect": "a dangling bond on O, backed by two Al", "place": "1.5 Å into the amorphous Al₂O₃ from interface 1, monolayer WSe₂ under amorphous Al₂O₃", "stack": "amorphous Al₂O₃ on monolayer WSe₂", "series": ["XPS lines: the dangling bonds of one stack, in a stack of amorphous Al₂O₃ on monolayer WSe₂"], "model": "The clean cell has 220 atoms and is 13.2 × 11.4 Å in the plane. It repeats 6 Å of monolayer WSe₂ and 13 Å of amorphous Al₂O₃, with no vacuum. The periodic stack alternates unstrained monolayer WSe₂ with amorphous Al₂O₃, whose outermost O atoms are 11 Å apart, across van der Waals gaps. The oxide's faces have 2.7 H atoms per nm², in six hydroxyl groups and one water molecule that is bound to Al. The oxide was melted and quenched alone, between flat walls, on the learned potential NEP89, and then annealed on the learned potential PET-MAD, while a restraint kept the film from polarising along the normal. This one was chosen from 8 that r²SCAN+rVV10 relaxed, by their energies, gaps, built-in fields and odd coordinations. r²SCAN+rVV10 aged it by keeping whichever of 126 local disturbances lowered it, and relaxed its atoms and its period. It is one model of many possible local structures.", "method": "XPS binding energies by ΔSCF in VASP 6.6.1, with plane waves to 420 eV and PAW potentials, in the screened hybrid HSE06, the meta-GGA r²SCAN and the GGA PBEsol, each self-consistent. A binding energy is the total energy with one core electron taken from one atom, less the ground state's, with the atoms held. The valence electrons relax about the hole. The hole is spherical and has no spin, and the other core electrons are frozen, so there are no multiplets, spin–orbit splittings, satellites or widths. The structures were relaxed beforehand in our DFT code's HSE06 with D3(BJ). The runs have the one k-point (¼, ¼, ¼). The electron leaves the cell, and the hole's periodic images are removed by this study's own solution of Komsa and Pasquarello's model, with the layers' calculated optical permittivities. That leaves a lone hole at its nearest interface, with the thick layer on each side going on for ever, and with any layer of under 8.5 Å between them as it is. No layer has free carriers. That model has 0.9 Å of vacuum on each side of the monolayer, which best fitted the calculated potential about holes in such stacks. The defect has the lowest form that a search found near its site, from starts that were built by rule or proposed by learned potentials. It's named as it was built, and its bonds show what it became. Only a few of the added and near atoms have a hole. Most near ones were picked for a bond to an added atom or for the largest change of their potential in our DFT code, so they aren't typical. Each charge has the spin that a search for lower electronic states found in our DFT code, and keeps it with the hole. Of the charges that stayed at the defect, those given are up to three that HSE06 has lowest as the Fermi level crosses the gap of monolayer WSe₂, with the one at its top, and the neutral one of a bare O vacancy. None under −4 was tried, and those over +4 only for some impurities and added protons. The defect's own images are removed by that model too, with static permittivities, and its cell is lined up with the clean stack at the far atoms. The PAW files are Al_GW, H, O, Se_GW and W_sv_GW. VASP's warning from BRMIX comes once, as a charged cell's run starts from neutral atoms' densities, and is harmless there. Where mixing didn't settle, a run went on by direct minimisation, and any error from FEXCP is that first try's.", "known_errors": "Against measurements, this study's HSE06 values (r²SCAN's at metals) were off on average by 0.32 eV (28.4%) in 55 shifts of atoms at interfaces or defects (with the right sign in 50 of the 51 of 0.3 eV or more), 0.33 eV (12.1%) in 16 shifts between layers (with the right sign in 16 of the 16 of 0.3 eV or more) and 0.42 eV (42% of a typical shift of 1 eV) in 38 lines counted from another element's or from a metal's Fermi level. Our marks are 25% with nine right signs in ten for each of the first two groups, and 0.5 eV for the third. By those, the first misses. Without GeO₂'s values, whose miss led us to change Ge's PAW file, the first group was 0.29 eV (26.6%) off, and the first misses. 49 more measured values have no calculated one. A measured peak's assignment to a bonding is itself often inferred, and some were measured on another shell, as Ga's and Ge's 3d. Of the shifts in the first two groups, O's 12 were 0.50 eV (32.1%) off. As a test of the frozen core, HSE06's shifts between gas molecules were set against all-electron ΔSCF in PySCF: O 1s was, on average over 15 shifts, 0.02 eV (1%) off; Al 2p was, on average over 2 shifts, 0.15 eV (12%) off. In r²SCAN, a cell of twice the area moved six shifts in three clean stacks by up to 0.04 eV (4% of a shift of 1 eV), and a 4 × 4 mesh of k-points by up to 0.01. A shift between two layers includes this model's interface dipole. Its error can only be judged from the band offsets, which have the functional's own error too. Over this study's defects the size checks average 0.02, 0.03 and 0.07 eV at charges 0, ±1 and ±2 (about 9, 3 and 6% of the initial-state changes), though far-reaching forms have none. At ±3 and ±4, where few have one, the correction for the defect's images averages 0.4 eV (25%). No higher charge has one, so those are the least sure. ", "conventions": "A shift is positive where the binding energy is higher, and counts from a layer's mean line in the clean stack: O 1s and Al 2p from that of the amorphous Al₂O₃. A mean line is that of the layer's regular inner atoms, with their mean initial state and the mean screening of up to three of them. A shift's initial-state part is that of the core's Kohn–Sham level in the ground state, and its final-state part is the rest, which comes from how the hole is screened. Each binding energy is calculated as a difference from the same line in a gas, and put on an absolute scale by the measured O 1s at 539.9 eV in H₂O (as given in Huang, J. Chem. Theory Comput., 20, 7990, 2024) and Al 2p at 79.33 eV in Al(C₅H₇O₂)₃ (as given in Schaaf, Lawrence Berkeley Laboratory preprint LBL-4176, 1975, on an old scale that is probably about 0.2 eV low). A shift uses no measured value. The valence edge of monolayer WSe₂ is the lone sheet's, at the layer's middle in the clean stack, in each functional's own bands, and a crystal's includes spin–orbit coupling. Its distance from this cell's last filled level is our DFT code's, with r²SCAN's for PBEsol. A measurement from the Fermi level is higher by that level's height over the edge. An IAO charge is an atom's charge in our DFT code's intrinsic atomic orbitals, in HSE06, without the hole. Atoms keep their numbers in the clean stack. A depth counts from the plane that divides two layers, which an interface's own atoms can lie on either side of. Interface 1 is monolayer WSe₂ under amorphous Al₂O₃. Interface 2 is monolayer WSe₂ over amorphous Al₂O₃. Added atoms follow the last. A change is an atom's binding energy with the defect, less its own in the clean stack. Places in Å count from the defect's centre, with z across the layers. A size check is what a cell of twice the area, relaxed again, would add to a line's initial-state part, going by the potential at that atom in our DFT code's HSE06. The values don't include it.", "mean_lines_of_the_clean_stack": [{"line": "Al 2p", "layer": "amorphous Al₂O₃", "inner_atoms": 34, "of_which_a_hole_counts_in_the_mean": 3, "shift_eV": "the zero", "Al 2p binding energy from the valence edge of monolayer WSe₂, eV": {"HSE06": 74.29, "r²SCAN": 74.41, "PBEsol": 74.52}, "standard_deviation_of_their_initial_state_shifts_in_PBEsol_eV": 0.36, "slope_of_the_layer's_initial_state_shifts_along_z_in_PBEsol_eV_per_nm": -0.14, "part of the line that is screening by the other layers, in the continuum model, eV": -0.05}, {"line": "O 1s", "layer": "amorphous Al₂O₃", "inner_atoms": 62, "of_which_a_hole_counts_in_the_mean": 3, "shift_eV": "the zero", "O 1s binding energy from the valence edge of monolayer WSe₂, eV": {"HSE06": 530.81, "r²SCAN": 531.01, "PBEsol": 531.2}, "standard_deviation_of_their_initial_state_shifts_in_PBEsol_eV": 0.43, "slope_of_the_layer's_initial_state_shifts_along_z_in_PBEsol_eV_per_nm": -0.14, "part of the line that is screening by the other layers, in the continuum model, eV": -0.05}], "the_same_atoms_in_the_clean_stack": [{"atom": "O154", "place": "1.5 Å into the amorphous Al₂O₃ from interface 1", "bonds_angstrom": {"H214": 0.967, "Al55": 1.776, "Al97": 1.826}, "bond_angles_degrees": [117, 117, 120], "iao_charge": -0.79, "O 1s shift, eV": {"HSE06": 2.1, "r²SCAN": 2.07, "PBEsol": 1.91}, "parts_of_PBEsol's_shift_eV": {"initial_state": 1.7, "final_state": 0.21}}, {"atom": "Al55", "place": "2.6 Å into the amorphous Al₂O₃ from interface 1", "bonds_angstrom": {"O210": 1.745, "O136": 1.764, "O154": 1.776, "O132": 1.785}, "iao_charge": 1.38, "Al 2p shift, eV": {"HSE06": 0.62, "r²SCAN": 0.6, "PBEsol": 0.61}, "parts_of_PBEsol's_shift_eV": {"initial_state": 0.55, "final_state": 0.06}}], "with_the_defect": [{"charge": "−1", "net_spin_moment_mu_B": 0, "Fermi levels at which our DFT code's HSE06 has it lowest of the charges that stayed at the defect, in eV over the valence edge of monolayer WSe₂ where that layer comes nearest, in a gap of 1.75 eV": [0.0, 1.75], "place": "1.5 Å into the amorphous Al₂O₃ from interface 1", "atoms_with_a_hole": [{"atom": "O154", "which": "0.0 Å from the defect's centre", "place": "1.5 Å into the amorphous Al₂O₃ from interface 1", "bonds_angstrom": {"Al55": 1.68, "Al97": 1.723}, "bond_angles_degrees": [116], "iao_charge": -0.96, "O 1s shift, eV": {"HSE06": -1.91, "r²SCAN": -1.9, "PBEsol": -1.81}, "parts_of_PBEsol's_shift_eV": {"initial_state": -1.55, "final_state": -0.26}, "change_eV": {"HSE06": -4.01, "r²SCAN": -3.96, "PBEsol": -3.73}, "parts_of_PBEsol's_change_eV": {"initial_state": -3.24, "final_state": -0.49}, "size_check_eV": -0.06}, {"atom": "Al55", "which": "1.7 Å from the defect's centre", "place": "2.4 Å into the amorphous Al₂O₃ from interface 1", "bonds_angstrom": {"O154": 1.68, "O210": 1.778, "O136": 1.784, "O132": 1.838}, "iao_charge": 1.34, "Al 2p shift, eV": {"HSE06": -0.81, "r²SCAN": -0.81, "PBEsol": -0.73}, "parts_of_PBEsol's_shift_eV": {"initial_state": -0.76, "final_state": 0.03}, "change_eV": {"HSE06": -1.43, "r²SCAN": -1.41, "PBEsol": -1.33}, "parts_of_PBEsol's_change_eV": {"initial_state": -1.31, "final_state": -0.02}, "size_check_eV": -0.04}], "near_atoms_angstrom": {"O154": [0.0, 0.0, 0.0], "Al55": [1.32, -0.45, 0.94], "Al97": [-1.55, -0.35, 0.66], "O120": [-2.42, 1.2, 0.34], "O210": [0.93, -1.94, 1.83], "O132": [1.57, 0.86, 2.21], "O198": [-1.3, -0.39, 2.52], "O199": [0.13, 2.91, -0.17], "O136": [2.9, -0.34, 0.12], "Al54": [1.08, 2.43, 1.34], "O182": [-2.51, -1.69, 0.36], "O151": [-0.63, 2.27, 2.04], "Al109": [-1.53, 2.76, 0.59], "Se13": [-0.81, -1.24, -3.01], "Se27": [0.85, 1.59, -3.04], "Al83": [-0.35, -1.82, 3.1], "H215": [0.26, 3.78, -0.57]}, "PBEsol's initial-state changes of the near atoms' lines, with no hole, eV": {"O154 1s": -3.24, "Al55 2p": -1.31, "Al97 2p": -1.11, "O120 1s": -0.6, "O210 1s": -0.44, "O132 1s": -0.67, "O198 1s": -0.58, "O199 1s": -0.66, "O136 1s": -0.56, "Al54 2p": -0.37, "O182 1s": -0.56, "O151 1s": -0.41, "Al109 2p": -0.4, "Se13 3d": -0.45, "Se27 3d": -0.36, "Al83 2p": -0.32}}], "agreement_of_the_functionals_on_the_changes": {"margin": 0.1, "all methods": {"on_each_atom's_sign": {"agree": 2, "disagree": 0}, "on_each_pair's_order": {"agree": 1, "disagree": 0}}, "r²SCAN against HSE06": {"on_each_atom's_sign": {"agree": 2, "disagree": 0}, "on_each_pair's_order": {"agree": 1, "disagree": 0}, "mean_difference": 0.035, "mean_absolute_difference_as_percent_of_the_mean_size": 1.3, "mean_absolute_difference_in_changes_between_atoms_as_percent_of_their_mean_size": 1.2}, "PBEsol against HSE06": {"on_each_atom's_sign": {"agree": 2, "disagree": 0}, "on_each_pair's_order": {"agree": 1, "disagree": 0}, "mean_difference": 0.19, "mean_absolute_difference_as_percent_of_the_mean_size": 7.0, "mean_absolute_difference_in_changes_between_atoms_as_percent_of_their_mean_size": 7.0}}, "median minutes for one hole on 32 CPUs, with each functional starting from the last one's orbitals": {"PBEsol": 3.0, "r²SCAN": 4.1, "HSE06": 16.1}, "run_times": ["single points of the ground state in VASP, in PBEsol, then r²SCAN, then HSE06, 2 runs (219 to 220 atoms): 1,868 to 2,645 s each on 32 vCPUs (AMD EPYC).", "single points with a core hole in VASP, in PBEsol, then r²SCAN, then HSE06, 10 runs (219 to 220 atoms): 1,110 to 1,625 s each on 32 vCPUs (AMD EPYC, Intel Xeon)."]}